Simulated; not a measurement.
{"formula": "Tl2Ba2Ca3Cu4O12", "space_group": "I4/mmm", "property": "a calculation that gave no result", "of": {"calculation": "magnetocrystalline anisotropy", "settings": {"functional": "r2SCAN", "self-consistent": false}}, "method": {"name": "magnetocrystalline anisotropy, for the crystal as relaxed in r²SCAN+U (U = 3 eV on Cu)", "program": "dft"}, "notes": ["The remaining notes are on the crystal's structure and ground state.", "In our tests on ten oxides and oxychlorides of divalent Cu, the gap in r²SCAN with a U missed measured ones by 0.4 eV on average, and was from 1.0 too narrow to 0.4 too wide.", "r²SCAN+U can choose the wrong magnetic order, or give one to a crystal that really has none.", "Where Cu is beyond divalent, the gap and the moments can be false: r²SCAN with a U gave both to LaCuO₃, whose films are paramagnetic metals (Wang et al., arXiv:2504.07369, 2025)."], "caution": "The crystal's structure or ground state is in some doubt; see the notes after the results.", "structure": {"cell": {"a": 3.856, "c": 42.556}, "sites": [["Tl", "4e", 0, 0, 0.2766], ["Ba", "4e", 0, 0, 0.1556], ["Ca", "2a", 0, 0, 0], ["Ca", "4e", 0, 0, 0.0742], ["Cu", "4e", 0, 0, 0.3905], ["Cu", "4e", 0, 0, 0.4629], ["O", "4e", 0, 0, 0.2287], ["O", "4e", 0, 0, 0.3232], ["O", "8g", 0, 0.5, 0.037], ["O", "8g", 0, 0.5, 0.1106]], "relaxed_in": "r²SCAN+U (U = 3 eV on Cu)", "starting_structure": "a calculated one from the Materials Project"}, "ground_state": {"method": "r²SCAN+U", "program": "dft", "energy_above_hull_meV_per_atom": 5, "magnetic_order": "antiferromagnetic"}, "notes_on_the_results": {"notes": ["The anisotropy is not settled, since r²SCAN loses the gap that the crystal has in its ground state; and since the spins' response to spin–orbit coupling could not be solved in second variation. The finest k-mesh has 77 points, with a smearing of 0.1 eV.", "The remaining notes are on the crystal's structure and ground state.", "The ground state's band edges weren't searched for again with spin–orbit coupling, so its gap with that may be too wide."]}, "run_times": {"this_calculation": ["r²SCAN single point with force-theorem magnetic anisotropy, stopped by an error (46 atoms, 30 k-points, spin-polarised): 2.4 min on 16 vCPUs (AMD EPYC).", "r²SCAN single point, 2 runs (46 atoms, spin-polarised): 61 s (30 k-points) and 2.2 min (77 k-points) on 16 vCPUs (AMD EPYC).", "pymatgen, Ewald sums of magnetic dipoles: 1 s on 4 vCPUs (Intel Xeon).", "Together these used 89 vCPU-minutes."]}}